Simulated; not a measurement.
{"formula": "Y4GaSe3", "space_group": "Pm-3m", "property": "orbital make-up of the electronic states", "method": {"name": "r²SCAN, with Löwdin's projections of the states", "program": "our DFT code", "known_error": "In our tests on 61 crystals, our DFT code and VASP agreed within 0.05 eV on a centre and 1 point on a share nine times in ten, but another choice of orbitals often changes a share by 10 to 60% of itself, and typically moves a centre by 0.1 eV, or by 0.3 for an early metal's d and 0.7 for a metal's p."}, "notes": ["Our DFT code projects the states on free atoms' orbitals, made orthogonal by Löwdin's method, and our own script averages over energy, so counts and shares are approximate.", "A shell's centre is the mean energy of the middle 80% of its filled states, over all its element's atoms, and its marks are the means around their 10% and 90% points. Its count includes its share of the bonds, so a formally empty shell has one too.", "Energies are from the Fermi level, and states are counted down to −17 eV. A shell may have gaps between its marks, so its centre is a mean and needn't be a level. Weight in a distant band can pull a mark far out, and the centre too.", "Densities of states are of both spins, and are converged to about 5%, except beside narrow peaks and in dips. Those at the Fermi level are averaged over about 0.1 eV, so beside a steep edge they take in its tail.", "The rest of the states lies in shells that aren't named, such as most elements' outer s, or in no orbital, as between the atoms. Most metals' empty p shells aren't projected on, so their neighbours' counts and shares take in part of that weight.", "The d shell of Y is wide enough to take in part of the neighbours' states, so its weight in the filled states and at the Fermi level can be too high.", "These states are calculated without spin–orbit coupling, which would split Se 4p."], "structure": {"cell": {"a": 5.798}, "sites": [["Y", "1a", 0, 0, 0], ["Y", "3c", 0, 0.5, 0.5], ["Ga", "1b", 0.5, 0.5, 0.5], ["Se", "3d", 0.5, 0, 0]], "relaxed_in": "r²SCAN", "starting_structure": "a calculated one from the Alexandria database"}, "values": {"filled_shells": {"Y 4d": {"electrons_per_atom": 2.1, "centre_eV": null, "lower_mark_eV": null, "upper_mark_eV": -0.7}, "Ga 4s": {"electrons_per_atom": 1.2, "centre_eV": -6.16, "lower_mark_eV": -6.8, "upper_mark_eV": -4.9}, "Ga 4p": {"electrons_per_atom": 2.5, "centre_eV": -1.3, "lower_mark_eV": -3.5, "upper_mark_eV": -0.7}, "Se 4p": {"electrons_per_atom": 4.6, "centre_eV": -4.92, "lower_mark_eV": -6.0, "upper_mark_eV": -4.1}}, "states_at_the_fermi_level_per_eV_per_atom": 0.27, "mean_states_per_eV_per_atom_in_ranges_from_the_fermi_level": {"−1.5 to 0 eV": 0.48, "−0.3 to 0 eV": 0.18, "0 to 0.3 eV": 0.46, "0 to 1.5 eV": 0.52}, "shares_at_the_fermi_level_percent": {"Y 4d": 74, "Ga 4p": 14, "Se 4p": 6, "the rest": 6}, "states_at_the_fermi_level_per_eV_per_atom_of_its_element": {"Y 4d": 0.41, "Ga 4s": 0.004, "Ga 4p": 0.31, "Se 4p": 0.041}}, "ground_state": {"method": "r²SCAN", "program": "our DFT code", "energy_above_hull_meV_per_atom": 4, "magnetic_order": "none"}, "notes_on_the_results": {"notes": ["Part of Y 4d lies far down, among the s bands, which pull its lower mark down to −9.3 eV, and can pull its centre too, which comes out at −3.25 eV, so neither is given as a value.", "Within 1.5 eV of the Fermi level the density of states, per eV and atom and averaged over about 0.1 eV, is highest (1.03) at the lower end of that range. Within 1.5 eV of the Fermi level it is lowest (0.18) at −0.20 eV."]}, "run_times": {"this_property": ["Our DFT code, r²SCAN single point with density of states (8 atoms, 6×6×6 k-mesh, 12×12×12 k-mesh for the density of states): 23 s on 4 vCPUs (AMD EPYC)."]}}